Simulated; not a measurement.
{"title": "A matched pair for the selective deposition of Ru: RuCpEt(CO)₂, with SiMe₂(NMe₂)₂ as the inhibitor, on Cu(111) and on SiOCH", "precursor": "RuCpEt(CO)₂ [dicarbonyl(cyclopentadienyl)(ethyl)ruthenium]", "inhibitor": "SiMe₂(NMe₂)₂ [bis(dimethylamino)dimethylsilane]", "co-reactant": "H₂ [hydrogen]", "series": ["Selective deposition: each precursor, after SiMe₂(NMe₂)₂ [bis(dimethylamino)dimethylsilane], on two surfaces. The first is bare Cu(111), and the second is methylated amorphous SiO₂ (a model of SiOCH), with 2.8 Si–CH₃ and 1.4 OH per nm²", "Selective deposition: RuCpEt(CO)₂ [dicarbonyl(cyclopentadienyl)(ethyl)ruthenium], after each inhibitor, on two surfaces. The first is bare Cu(111), and the second is methylated amorphous SiO₂ (a model of SiOCH), with 2.8 Si–CH₃ and 1.4 OH per nm²"], "method": "Plane-wave PAW DFT, on periodic slabs. Learned potentials quenched any glass and proposed the poses and paths, and r²SCAN+rVV10 refined the lowest, so it gives the structures, bond lengths and charges. The other functionals' energies are single points on those structures, with hybrids only where the slab has a gap. A lower pose or path may exist, and only a few sorts of first reaction were searched. On a layer those were up to three sorts at what is left of the surface, and one attack on the inhibitor.", "known_errors": "Such calculations failed our test of whether they predict a measured selectivity. A kinetic rule, which we fixed beforehand, turned their energies into a call of growth on one surface, on the other, or with no selectivity. It was right for 22 of 50 published cases (44%), where always saying “no selectivity” is right for 25. Of the 25 selective cases it got 6 and had 3 backwards, and it called 9 of the other 25 selective. Where all the functionals agreed it was right for 19 of 38. On 24 further cases it got 11, as does that same guess. This tests the slabs, the energies and that rule together, and says nothing of any one energy's accuracy. The simpler comparisons of rates that are given here weren't tested themselves, and neither they nor the methods' agreement should be read as a forecast of whether or where a film grows. Each surface is one small, ideal patch, which is taken to stay as it is. A rate is that of the most reactive site that was found, however scarce, so a face with few such sites can seem as reactive as one with many. Steps, grain boundaries, dirt, later reactions, the precursor's decomposition in the gas and the growth of nuclei are left out, so a ratio of first steps' rates isn't a film's selectivity. This method's transition states missed our check against measurements: r²SCAN+rVV10 put 18 of 19, mostly of small molecules on silicon and metals, lower against the gas than experiments do, and was off by 0.38 eV on average (76% of their mean size, or 3.7 decades in a rate at 250 °C), and rev-vdW-DF2 by 0.30 eV (59%). A second check judged r²SCAN+rVV10's mean errors by pass marks that we fixed beforehand. Its measurements are mostly of small molecules, and its desorptions mostly of weakly bound ones, near 200 K. The 55 free-energy barriers to desorption from metals were 22% off, mostly too high, which passes, but is no better than guessing one value for all (rev-vdW-DF2 was 30% off, mostly too low, and misses). Without Au and Ag r²SCAN+rVV10's error is 32%, which would miss. The 31 on bare oxides and graphite were 18% off, which passes (rev-vdW-DF2 was 29% off, and misses). The 20 prefactors of desorption were 1.5 decades off, mostly too high, which only just passes, but is no better than guessing one value for all. The 16 free-energy barriers to a first reaction on metals were 26% off, mostly too low, which misses (rev-vdW-DF2 was 26% off, mostly too low, and misses). The 14 free-energy barriers to a layer's decomposition on metals were 51% off, mostly too high, which misses, and is no better than guessing one value for all (rev-vdW-DF2 was 50% off, and misses). The worst was four times too high, in a perfect layer that left its fragments no free site, and 3 more layers gave no value. The 10 chances that a precursor reacts at a collision were 4.2 decades off, too high in 8, which misses, and is no better than guessing one value for all (rev-vdW-DF2 was 4.0 decades off, too high in 8, and misses). About half of those references are our estimates from the dose that saturates a face, whereas the calculation is for its best site. The 12 chances that H₂ or CH₄ reacts at a collision with a metal were 1.6 decades off, too high in 12, which passes (rev-vdW-DF2 was 1.0 decades off, too high in 10, and passes). The 43 full layers' densities were 27% off, which misses. On metals the outcome was right for 42 of 43 molecules that react on heating, and 18 of 27 that leave whole, which misses. Another 5 of its slowest cases hadn't ended. No rate was checked for a precursor of Mo, Ru or Hf, on a native oxide, or for any precursor on a layer. The SiOCH slab may not be in its lowest form. ", "definitions": "Energies are electronic ones, in eV, with no zero-point term. A binding energy, a top and a reaction energy count from the surface and the molecule apart, and are negative where they lie lower. A reaction's top is its highest saddle, or what stands in for one, and its products may lie higher still. Its barrier is that top above the whole molecule's bound state, as it's given. No barrier was searched between that state and the gas or a path's start, so the desorption barrier is taken as the binding's size. A reaction's values are those of the site where its path was followed, and its product may lie lower at another. A table of the fastest reaction's rates takes each method's own fastest at each temperature. But on a layer each reaction's way in from the gas was followed too, and gives the top where it's the harder step. A layer's loss counts from the intact layer, with any co-reactant apart. It's that of one of the better-held molecules, so a weaker one may go sooner, and the last ones later. A method that has no value for it is given r²SCAN+rVV10's in the fates. Those and the uptakes are a freshly dosed layer's, before any co-reactant. A star marks what is bound to the surface, and ·H a molecule or ligand that has taken up a hydrogen.", "rates": {"about": "Rates are by transition-state theory, from each named method's energies on r²SCAN+rVV10's structures, with a value for each temperature. The spread is the range of the methods' logarithms. rev-vdW-DF2 and optB88-vdW are close kin, so their agreement shows little. Gases are ideal, with their translation, rigid rotation, symmetry number and spin. Calculated vibrations are r²SCAN+rVV10's harmonic ones, of the whole molecule and of the surface's light atoms that it engages. A small imaginary one counts as real, and any under 50 cm⁻¹ is raised to that. Estimated vibrations come from a rule of ours, which turns a gas's rigid motions into soft vibrations and is fitted to calculated ones, so their prefactors are only typical ones. On 919 calculated states, most of them outside that fit, it misses the free energy's thermal part by 12% on average (about 13-fold in a rate at 280 °C), and by far more with bulky ligands, so it's shifted to match a like calculated state where there is one. For a bulky precursor that is bonded or reacting on an insulator's layer, that shift instead comes from fits of ours to how tightly its structure is held, made on about 4,000 calculated states. With each face left out in turn, they miss those states' thermal part by 5% on average (about threefold in a rate at 250 °C). They're less sure in the most crowded states, and at a top that is no saddle. Every site is taken to cover 0.2 nm², to match the calculated one, to ignore its neighbours and to trap each molecule that strikes it while it's empty. Desorption follows from that by detailed balance. “At once” marks a constant over kT/h, about 10¹³ s⁻¹, where this theory fails and no spread is given. A reaction's rate is how fast an unreacted site is converted for good, if that were its only reaction. A product can fall back until its by-product leaves, or until a further step uses it up, which is assumed to take a second. Only the time that a site spends unreacted is counted, so a rate can exceed that step's. A layer's group that leaves as a molecule counts as lost only once it's in the gas. An H atom that splits off an arriving molecule on a metal is assumed not to return. The rate includes the wait for a molecule, so it can't exceed the collisions, and methods that all reach that limit may still differ on the barrier. Tunnelling, other conformers and a weakly bound molecule's free gliding are left out, so the spread isn't the whole error. These are single steps on an ideal face, and not rates of growth.", "celsius": [150, 250, 350], "pressures_Pa": {"precursor": 10, "inhibitor": 100, "co-reactant": 100}}, "surfaces": {"Cu(111)": {"is": "bare Cu(111)", "work_function_eV": {"r²SCAN+rVV10": 4.93}}, "SiOCH": {"is": "methylated amorphous SiO₂ (a model of SiOCH), with 2.8 Si–CH₃ and 1.4 OH per nm²", "note": "This is one patch of 1.5 nm² of one glass, whose sites differ from each other and from other patches'. It has strained small rings, and hollows about 5 Å deep. Its methyls are all on top, where a real low-k film also has them inside, and often pores.", "slab's_band_edges_from_the_vacuum_eV": {"r²SCAN+rVV10": {"highest_filled": -7.73, "lowest_empty": -1.43}, "HSE06-D3(BJ)": {"highest_filled": -8.57, "lowest_empty": -1.24}}}}, "precursor_on_the_clean_surfaces": {"SiOCH": {"cell": "1.45 nm², 109 atoms before the gas, 1×1 k-points and 540 eV", "doubts": ["Some of these results are doubtful; see the notes after them."], "whole_molecule": {"held_by": "1 hydrogen bond between its O and the face's H", "shortest_distances_Å": {"its O to the face's H": 1.98}, "bader_charge_of_the_bound_molecule_e": 0.0, "binding_energy_eV": {"r²SCAN+rVV10": -0.77, "rev-vdW-DF2": -0.7, "optB88-vdW": -0.99, "HSE06-D3(BJ)": -0.85, "ωB97M-V": -0.78, "spread": "0.29 eV (38%)"}, "vibrations": "calculated", "desorption": {"log10_prefactor_per_second_at_250_C": 18.4, "log10_rate_constant_per_second": {"r²SCAN+rVV10": [10.6, 12.1, 13.1], "rev-vdW-DF2": [11.4, 12.8, "at once"], "optB88-vdW": [8.0, 10.0, 11.3], "HSE06-D3(BJ)": [9.6, 11.3, 12.4], "ωB97M-V": [10.4, 12.0, 13.0], "spread": [3.4, 2.8, null]}}}, "fastest_reaction_by_r²SCAN+rVV10_at_250_C": {"equation": "O–H* + RuCpEt(CO)₂ → O–RuEt(CO)₂* + CpH", "sort": "exchange of its C₅H₅ with the face's O–H", "lengths_at_its_top_Å": {"O–H, parting": 1.29, "H–C, forming": 1.33, "Ru–O, forming": 2.11}, "barrier_eV": {"r²SCAN+rVV10": 1.29, "rev-vdW-DF2": 1.29, "optB88-vdW": 1.25, "HSE06-D3(BJ)": 1.37, "ωB97M-V": 1.6, "spread": "0.35 eV (27%)"}, "top_eV": {"r²SCAN+rVV10": 0.52, "rev-vdW-DF2": 0.6, "optB88-vdW": 0.27, "HSE06-D3(BJ)": 0.53, "ωB97M-V": 0.83, "spread": "0.56 eV (108%)"}, "reaction_energy_with_the_by_product_in_the_gas_eV": {"r²SCAN+rVV10": 1.24, "rev-vdW-DF2": 1.18, "optB88-vdW": 0.94, "HSE06-D3(BJ)": 1.18, "ωB97M-V": 1.43, "spread": "0.49 eV (40%)"}, "desorption_barrier_of_the_by_product_eV": {"r²SCAN+rVV10": 1.05, "rev-vdW-DF2": 0.92, "optB88-vdW": 1.09, "HSE06-D3(BJ)": 1.02, "ωB97M-V": 1.12, "spread": "0.20 eV (19%)"}, "vibrations": "calculated", "log10_prefactor_per_second_at_250_C": 12.8}, "other_reactions": [{"equation": "O–H* + RuCpEt(CO)₂ → O–Ru(C₅H₅)(CO)₂* + C₂H₆", "doubts": ["Some of these results are doubtful; see the notes after them."], "r²SCAN+rVV10": {"top_eV": 0.84, "reaction_energy_with_the_by_product_in_the_gas_eV": -0.51}, "notes_on_the_results": {"doubts": ["Another proposed path, which might be lower, came to nothing in DFT."]}}, {"equation": "RuCpEt(CO)₂ → Ru(C₅H₅)Et(CO)* + CO", "r²SCAN+rVV10": {"reaction_energy_with_the_by_product_in_the_gas_eV": 1.57}}], "notes_on_the_results": {"doubts": ["D3's coefficients for Ru switch near these structures, by a step of about 0.09 eV for each such atom, so HSE06-D3(BJ)'s values are less sure."]}}}, "inhibitor_on_the_clean_surfaces": {"Cu(111)": {"cell": "0.88 nm², 64 atoms before the gas, 4×4 k-points and 510 eV", "whole_molecule": {"held_by": "no bond or hydrogen bond, going by distances", "shortest_distances_Å": {"its N to the face's Cu": 2.35}, "its_most_stretched_bond": "Si–N, by 3%", "bader_charge_of_the_bound_molecule_e": 0.01, "binding_energy_eV": {"r²SCAN+rVV10": -1.16, "rev-vdW-DF2": -0.77, "optB88-vdW": -0.94, "spread": "0.39 eV (34%)"}, "vibrations": "calculated", "desorption": {"log10_prefactor_per_second_at_250_C": 19.7, "log10_rate_constant_per_second": {"r²SCAN+rVV10": [6.9, 9.4, 11.0], "rev-vdW-DF2": [11.5, "at once", "at once"], "optB88-vdW": [9.5, 11.5, 12.8], "spread": [4.6, null, null]}}}, "fastest_reaction_by_r²SCAN+rVV10_at_250_C": {"equation": "SiMe₂(NMe₂)₂ → C₆H₁₇N₂Si* + H*, by C–H scission", "doubts": ["Some of these results are doubtful; see the notes after them."], "sort": "scission of one of its C–H bonds", "lengths_at_its_top_Å": {"C–H, parting": 1.96}, "bader_charge_of_the_gas's_atoms_at_its_end_e": -0.38, "barrier_eV": {"r²SCAN+rVV10": 1.09, "rev-vdW-DF2": 0.92, "optB88-vdW": 0.98, "spread": "0.17 eV (16%)"}, "top_eV": {"r²SCAN+rVV10": -0.06, "rev-vdW-DF2": 0.15, "optB88-vdW": 0.04, "spread": "0.21 eV"}, "reaction_energy_eV": {"r²SCAN+rVV10": -0.47, "rev-vdW-DF2": -0.07, "optB88-vdW": -0.18, "spread": "0.40 eV (85%)"}, "vibrations": "calculated", "log10_prefactor_per_second_at_250_C": 14.9, "notes_on_the_results": {"doubts": ["By r²SCAN+rVV10 at 250 °C its H could return within a second, so its rate holds only if that H is carried off.", "Its reaction energy is that of a lower form of the product, to which no way was calculated."]}}, "log10_rate_of_the_fastest_reaction_per_site_per_second": {"r²SCAN+rVV10": [1.8, 1.5, 1.3], "rev-vdW-DF2": [-0.7, -0.6, -0.5], "optB88-vdW": [0.6, 0.5, 0.4], "spread": [2.5, 2.1, 1.8]}, "other_reactions": [{"equation": "SiMe₂(NMe₂)₂ → SiMe₂(NMe₂)* + NMe₂*", "doubts": ["Some of these results are doubtful; see the notes after them."], "r²SCAN+rVV10": {"top_eV": 0.23, "reaction_energy_eV": -0.65}, "notes_on_the_results": {"doubts": ["At 250 °C its product mostly falls back.", "Another proposed path, which might be lower, came to nothing in DFT.", "On its path the molecule comes near its periodic image, so the values include that contact.", "Its reaction energy is that of a lower form of the product, to which no way was calculated."]}}]}, "SiOCH": {"cell": "1.45 nm², 109 atoms before the gas, 1×1 k-points and 540 eV", "whole_molecule": {"held_by": "1 hydrogen bond between its N and the face's H", "shortest_distances_Å": {"its N to the face's H": 1.6}, "bader_charge_of_the_bound_molecule_e": 0.1, "binding_energy_eV": {"r²SCAN+rVV10": -0.92, "rev-vdW-DF2": -0.86, "optB88-vdW": -1.1, "HSE06-D3(BJ)": -0.95, "ωB97M-V": -0.9, "spread": "0.24 eV (26%)"}, "vibrations": "calculated", "desorption": {"log10_prefactor_per_second_at_250_C": 18.3, "log10_rate_constant_per_second": {"r²SCAN+rVV10": [8.5, 10.4, 11.6], "rev-vdW-DF2": [9.1, 10.8, 12.0], "optB88-vdW": [6.3, 8.6, 10.1], "HSE06-D3(BJ)": [8.0, 10.0, 11.3], "ωB97M-V": [8.6, 10.5, 11.7], "spread": [2.8, 2.2, 1.9]}}}, "fastest_reaction_by_r²SCAN+rVV10_at_250_C": {"equation": "O–H* + SiMe₂(NMe₂)₂ → O–SiMe₂(NMe₂)* + HNMe₂", "sort": "exchange of its NMe₂ with the face's O–H", "lengths_at_its_top_Å": {"O–H, parting": 1.72, "H–N, forming": 1.04, "Si–O, forming": 2.26}, "barrier_eV": {"r²SCAN+rVV10": 0.56, "rev-vdW-DF2": 0.56, "optB88-vdW": 0.52, "HSE06-D3(BJ)": 0.6, "ωB97M-V": 0.48, "spread": "0.12 eV (21%)"}, "top_eV": {"r²SCAN+rVV10": -0.36, "rev-vdW-DF2": -0.31, "optB88-vdW": -0.58, "HSE06-D3(BJ)": -0.35, "ωB97M-V": -0.42, "spread": "0.27 eV (75%)"}, "reaction_energy_with_the_by_product_in_the_gas_eV": {"r²SCAN+rVV10": -1.1, "rev-vdW-DF2": -1.01, "optB88-vdW": -1.2, "HSE06-D3(BJ)": -1.18, "ωB97M-V": -1.14, "spread": "0.19 eV (17%)"}, "desorption_barrier_of_the_by_product_eV": {"r²SCAN+rVV10": 0.42, "rev-vdW-DF2": 0.39, "optB88-vdW": 0.57, "HSE06-D3(BJ)": 0.47, "ωB97M-V": 0.46, "spread": "0.18 eV (43%)"}, "vibrations": "calculated", "log10_prefactor_per_second_at_250_C": 11.1}, "log10_rate_of_the_fastest_reaction_per_site_per_second": {"r²SCAN+rVV10": [0.3, -0.2, -0.5], "rev-vdW-DF2": [-0.3, -0.6, -0.9], "optB88-vdW": [2.9, 2.0, 1.3], "HSE06-D3(BJ)": [0.3, -0.2, -0.5], "ωB97M-V": [1.1, 0.5, 0.1], "spread": [3.2, 2.6, 2.2]}}}, "inhibitor_layers": {"Cu(111)": {"form": "a layer of SiC₆H₁₇N₂ from SiMe₂(NMe₂)₂, held by C–Cu bonds (SiMe₂(NMe₂)₂ → SiC₆H₁₇N₂* + ½ H₂)", "molecules_in_the_cell": 3, "molecules_per_nm2": 2.0, "height_Å": 6.1, "bonds_to_the_face": {"C–Cu": {"for_each_molecule": 1.7, "mean_Å": 2.16}, "N–Cu": {"for_each_molecule": 0.7, "mean_Å": 2.19}}, "share_of_the_face_hidden_from_above": 0.95, "widest_opening_from_above_Å": 1.1, "widest_opening_with_one_missing_Å": 5.5, "energy_of_adding_the_first_eV": {"r²SCAN+rVV10": -0.42, "rev-vdW-DF2": 0.03, "optB88-vdW": -0.05, "spread": "0.45 eV (107%)"}, "notes_on_the_results": {"doubts": ["By r²SCAN+rVV10 this form wouldn't be taken up in 100 s at 100 Pa and then stay for a second, between 100 and 300 °C, so the layer may not form.", "At 200 °C, with the inhibitor at 100 Pa and what it gives off at 0.1 Pa, this layer's free energy is about 1.4 eV a cell above that of the clean face, by r²SCAN+rVV10 and a lone molecule's thermal terms. So it would fill only with more of the inhibitor, or less of that gas."]}}, "SiOCH": {"form": "a layer of SiC₄H₁₂N from SiMe₂(NMe₂)₂, held by Si–O bonds, in place of some of the face's H (SiMe₂(NMe₂)₂ + H* → SiC₄H₁₂N* + C₂H₇N)", "doubts": ["Some of these results are doubtful; see the notes after them."], "molecules_in_the_cell": 1, "molecules_per_nm2": 0.7, "height_Å": 3.2, "bonds_to_the_face": {"Si–O": {"for_each_molecule": 1.0, "mean_Å": 1.64}}, "share_of_the_face_hidden_from_above": 0.26, "widest_opening_from_above_Å": 9.1, "face's_protons_left_in_the_cell": {"O–H": 1}, "energy_of_adding_the_first_eV": {"r²SCAN+rVV10": -1.12, "rev-vdW-DF2": -1.04, "optB88-vdW": -1.25, "HSE06-D3(BJ)": -1.21, "ωB97M-V": -1.17, "spread": "0.21 eV (19%)"}, "loss_by_H₂": {"equation": "C₄H₁₂NSi* + H₂ → C₄H₁₃NSi + H*", "top_eV": {"r²SCAN+rVV10": 2.5, "rev-vdW-DF2": 2.39, "optB88-vdW": 2.48, "HSE06-D3(BJ)": 2.52, "ωB97M-V": 2.64, "spread": "0.25 eV (10%)"}, "reaction_energy_with_the_by_product_in_the_gas_eV": {"r²SCAN+rVV10": 1.63, "rev-vdW-DF2": 1.53, "optB88-vdW": 1.8, "HSE06-D3(BJ)": 1.63, "ωB97M-V": 1.66, "spread": "0.27 eV (17%)"}, "vibrations": "calculated", "log10_rate_per_molecule_per_second": {"r²SCAN+rVV10": [-27.3, -21.5, -17.5], "rev-vdW-DF2": [-25.9, -20.4, -16.6], "optB88-vdW": [-27.0, -21.2, -17.3], "HSE06-D3(BJ)": [-27.5, -21.6, -17.6], "ωB97M-V": [-28.9, -22.8, -18.6], "spread": [3.0, 2.4, 2.0]}}, "notes_on_the_results": {"doubts": ["The layer that we call full hides 26% of the face, not counting the face's own groups, and has an opening 9.1 Å wide. One more molecule can be added, and only our criterion on its energy stops the layer there."]}}}, "precursor_on_a_full_layer": {"Cu(111)": "It wasn't calculated, since this layer isn't shown to stay at any of these temperatures, by any of the methods.", "SiOCH": {"cell": "1.45 nm², with 126 atoms in the slab and its layer, 1×1 k-points and a cutoff of 540 eV", "doubts": ["Some of these results are doubtful; see the notes after them."], "whole_molecule": {"held_by": "no bond or hydrogen bond, going by distances", "shortest_distances_Å": {"its H to the face's H": 2.21}, "height_of_its_Ru_above_the_undisturbed_layer's_highest_heavy_atom_Å": 0.5, "bader_charge_of_the_bound_molecule_e": 0.0, "binding_energy_eV": {"r²SCAN+rVV10": -0.66, "rev-vdW-DF2": -0.59, "optB88-vdW": -0.88, "HSE06-D3(BJ)": -0.73, "ωB97M-V": -0.75, "spread": "0.29 eV (44%)"}, "vibrations": "estimated", "desorption": {"log10_prefactor_per_second_at_250_C": 17.9, "log10_rate_constant_per_second": {"r²SCAN+rVV10": [11.4, 12.7, "at once"], "rev-vdW-DF2": [12.2, "at once", "at once"], "optB88-vdW": [8.8, 10.5, 11.7], "HSE06-D3(BJ)": [10.6, 12.0, 13.0], "ωB97M-V": [10.4, 11.8, 12.8], "spread": [3.4, null, null]}}}, "fastest_reaction_by_r²SCAN+rVV10_at_250_C": {"equation": "O–H* + RuCpEt(CO)₂ → O–RuEt(CO)₂* + CpH", "sort": "exchange of its C₅H₅ with the face's O–H", "lengths_at_its_top_Å": {"O–H, parting": 1.33, "H–C, forming": 1.3, "Ru–O, forming": 2.12}, "barrier_eV": {"r²SCAN+rVV10": 1.8, "rev-vdW-DF2": 1.79, "optB88-vdW": 1.69, "HSE06-D3(BJ)": 1.89, "ωB97M-V": 2.15, "spread": "0.46 eV (26%)"}, "top_eV": {"r²SCAN+rVV10": 1.14, "rev-vdW-DF2": 1.2, "optB88-vdW": 0.81, "HSE06-D3(BJ)": 1.17, "ωB97M-V": 1.4, "spread": "0.59 eV (52%)"}, "reaction_energy_with_the_by_product_in_the_gas_eV": {"r²SCAN+rVV10": 1.81, "rev-vdW-DF2": 1.7, "optB88-vdW": 1.39, "HSE06-D3(BJ)": 1.72, "ωB97M-V": 1.98, "spread": "0.59 eV (33%)"}, "desorption_barrier_of_the_by_product_eV": {"r²SCAN+rVV10": 0.94, "rev-vdW-DF2": 0.77, "optB88-vdW": 0.9, "HSE06-D3(BJ)": 0.87, "ωB97M-V": 1.05, "spread": "0.28 eV (30%)"}, "vibrations": "estimated", "log10_prefactor_per_second_at_250_C": 12.7}, "log10_rate_of_the_fastest_reaction_per_site_per_second": {"r²SCAN+rVV10": [-17.6, -13.6, -11.0], "rev-vdW-DF2": [-16.4, -12.8, -10.8], "optB88-vdW": [-12.6, -9.6, -7.8], "HSE06-D3(BJ)": [-16.5, -12.8, -10.6], "ωB97M-V": [-19.7, -15.3, -12.6], "spread": [7.1, 5.7, 4.8]}, "other_reactions": [{"equation": "O–H* + RuCpEt(CO)₂ → O–Ru(C₅H₅)(CO)₂* + C₂H₆", "doubts": ["Some of these results are doubtful; see the notes after them."], "r²SCAN+rVV10": {"top_eV": 1.65, "reaction_energy_with_the_by_product_in_the_gas_eV": 0.11}, "notes_on_the_results": {"doubts": ["Its saddle wasn't followed down to the reactants and the products."]}}], "notes_on_the_results": {"doubts": ["D3's coefficients for Ru switch near these structures, by a step of about 0.10 eV for each such atom, so HSE06-D3(BJ)'s values are less sure."]}}}, "precursor_on_a_layer_with_one_molecule_missing": {"Cu(111)": "It wasn't calculated, since this layer isn't shown to stay at any of these temperatures, by any of the methods.", "SiOCH": "The cell holds one molecule, so this is the clean surface."}, "comparison": {"about": "These are calculated steps on ideal slabs, and no forecast of whether or where a film grows, even where the methods agree. A rule that we built on such steps called 22 of 50 published cases of selective deposition rightly (44%), where always saying “no selectivity” gets 25. What follows comes from the same states as the rates above. The precursor's uptake is how often an empty site gains it for at least a second. Where the bound molecule stays that long, every collision is assumed to count, less any that a calculated saddle before that state turns back. Otherwise it's the collisions times the chance of its likeliest reaction that leaves its central atom there. It has a range where a product can fall back or carry that atom off, or where the whole molecule, if it ignored its neighbours, would fill most sites but leaves within a second, as the further step that uses that state up takes a second or no time. Where r²SCAN+rVV10 has a by-product leave within that second, its calculated exit is the further step, and gives no range. By our own criterion the inhibitor stays where a lone molecule takes the layer's form within 100 s at 100 Pa, and then can't return to the gas within a second. A form that loses an H to a metal, or an acidic one to a bare metallic nitride's N or a metal's adsorbed O (whose hop to the metal is assumed), stays instead unless it's over 0.2 eV uphill in free energy, with that H adsorbed or gone as H₂ at 0.1 Pa, and always where we lack the H's energy. The layer is then taken to be complete, unless heat removes one of its molecules, or takes one over the top of a scission on a metal (other than a β hydrogen's), within a second, which may only thin it, and the precursor then has no rate. Nor has it where a form that wouldn't last crosses such a top, or loses one of two fragments other than H, sooner than it returns to the gas. Otherwise, where no form stays the surface is taken to be clean, though a few molecules may still break there, and where only another form does, whose layer wasn't calculated, the precursor has no rate. A layer is full by our own cut-off on what a further molecule gains, and a missing molecule's site is as it was before the inhibitor came. Further bonds, cross-links and reactions of a molecule's leftover ligands are left out, and only a few sorts of loss were searched. A form that has given off a by-product is assumed not to return, though on a hydroxylated oxide it might, by taking a neighbouring OH's proton.", "the_inhibitor's_fate": {"Cu(111)": {"r²SCAN+rVV10": ["has no known fate (its layer's energies and a lone molecule's disagree)", "doesn't stay", "doesn't stay"], "rev-vdW-DF2": ["doesn't stay", "doesn't stay", "doesn't stay"], "optB88-vdW": ["doesn't stay", "doesn't stay", "doesn't stay"]}, "SiOCH": {"note": "These leave out its decomposition, which has no calculated rate.", "r²SCAN+rVV10": ["stays", "stays", "stays"], "rev-vdW-DF2": ["stays", "stays", "stays"], "optB88-vdW": ["stays", "stays", "stays"], "HSE06-D3(BJ)": ["stays", "stays", "stays"], "ωB97M-V": ["stays", "stays", "stays"]}}, "log10_of_the_precursor's_uptake_on_Cu(111)_over_that_on_SiOCH": {"without the inhibitor": {"r²SCAN+rVV10": ["12.3 to 15.0", "6.8 to 12.2", "5.2 to 10.0"], "rev-vdW-DF2": ["5.5 to 10.3", "3.8 to 7.4", "1.8 to 5.8"], "optB88-vdW": ["4.9 to 8.2", "2.9 to 5.6", "0.2 to 4.0"], "spread": [7.4, 6.6, 6.0]}}, "at_250_C": {"the inhibitor": "By r²SCAN+rVV10, on Cu(111) the inhibitor doesn't stay, and on SiOCH it stays. On SiOCH one more molecule would still lower the free energy, by about 0.5 eV, so a real layer may be denser, and may block better. On SiOCH the layer that we call full hides only 26% of the face, not counting any groups of the face's own. On SiOCH each of its molecules keeps a reactive group on its Si, whose further reactions are left out. On SiOCH no rate is given for the layer's loss by heat.", "without the inhibitor": "By r²SCAN+rVV10, on Cu(111) the precursor is taken up by reacting (RuCpEt(CO)₂ → Ru(C₅H₅)(CO)₂* + Et*), at about 10^-1 s⁻¹, or at about 10^4 s⁻¹ if the product of another path (RuCpEt(CO)₂ → Ru(C₅H₅)Et(CO)* + CO*), which can fall back, is used up at once. On Cu(111) that reaction may have an easier way than the one that is given, so the rate may be too low. On SiOCH the precursor is taken up by reacting (O–H* + RuCpEt(CO)₂ → O–RuEt(CO)₂* + CpH), at about 10^-8 s⁻¹. Its calculated uptake is at least tenfold faster on Cu(111) by all 3 methods."}}}